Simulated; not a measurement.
{"formula": "La6Sn2SbTe3", "space_group": "C2/m", "property": "orbital make-up of the electronic states", "method": {"name": "r²SCAN+rVV10, with Löwdin's projections of the states", "program": "our DFT code", "known_error": "In our tests on 61 crystals, our DFT code and VASP agreed within 0.05 eV on a centre and 1 point on a share nine times in ten, but another choice of orbitals often changes a share by 10 to 60% of itself, and typically moves a centre by 0.1 eV, or by 0.3 for an early metal's d and 0.7 for a metal's p."}, "notes": ["Our DFT code projects the states on free atoms' orbitals, made orthogonal by Löwdin's method, and our own script averages over energy, so counts and shares are approximate.", "A shell's centre is the mean energy of the middle 80% of its filled states, over all its element's atoms, and its marks are the means around their 10% and 90% points. Its count includes its share of the bonds, so a formally empty shell has one too.", "Energies are from the Fermi level, and states are counted down to −12 eV, or −17 for La 5d, Sn 5s, Sn 5p, Sb 5s, Sb 5p, Te 5s and Te 5p. A shell may have gaps between its marks, so its centre is a mean and needn't be a level. Weight in a distant band can pull a mark far out, and the centre too.", "Densities of states are of both spins, and are converged to about 5%, except beside narrow peaks and in dips. Those at the Fermi level are averaged over about 0.1 eV, so beside a steep edge they take in its tail.", "The rest of the states lies in shells that aren't named, such as most elements' outer s, or in no orbital, as between the atoms. Most metals' empty p shells aren't projected on, so their neighbours' counts and shares take in part of that weight.", "The d shell of La is wide enough to take in part of the neighbours' states, so its weight in the filled states and at the Fermi level can be too high.", "The f shell of La is empty in the free atom, so its count is mixed in from other states, and its weight in the filled states and at the Fermi level depends much on the projection.", "These states are calculated without spin–orbit coupling, which would split Sb 5p, Sn 5p and Te 5p."], "structure": {"cell": {"a": 20.114, "b": 4.617, "c": 9.237, "beta": 103.17}, "sites": [["La", "4i", 0.1652, 0, 0.0908], ["La", "4i", 0.1692, 0, 0.577], ["La", "4i", 0.4966, 0, 0.754], ["Sn", "4i", 0.3338, 0, 0.6679], ["Sb", "2a", 0, 0, 0], ["Te", "2c", 0, 0, 0.5], ["Te", "4i", 0.3344, 0, 0.1665]], "relaxed_in": "r²SCAN+rVV10", "starting_structure": "a calculated one from the Alexandria database"}, "values": {"filled_shells": {"La 5d": {"electrons_per_atom": 2.0, "centre_eV": -2.42, "lower_mark_eV": null, "upper_mark_eV": -0.7}, "La 4f": {"electrons_per_atom": 0.1, "centre_eV": -1.77, "lower_mark_eV": -4.5, "upper_mark_eV": -0.5}, "Sn 5s": {"electrons_per_atom": 1.4, "centre_eV": -6.72, "lower_mark_eV": -6.9, "upper_mark_eV": -6.0}, "Sn 5p": {"electrons_per_atom": 3.0, "centre_eV": -1.2, "lower_mark_eV": -2.1, "upper_mark_eV": -0.8}, "Sb 5s": {"electrons_per_atom": 1.5, "centre_eV": -9.1, "lower_mark_eV": -9.2, "upper_mark_eV": -8.9}, "Sb 5p": {"electrons_per_atom": 3.7, "centre_eV": -2.24, "lower_mark_eV": -3.1, "upper_mark_eV": -1.7}, "Te 5s": {"electrons_per_atom": 1.6, "centre_eV": -11.82, "lower_mark_eV": -11.9, "upper_mark_eV": -11.7}, "Te 5p": {"electrons_per_atom": 4.5, "centre_eV": -3.57, "lower_mark_eV": -4.2, "upper_mark_eV": -2.7}}, "states_at_the_fermi_level_per_eV_per_atom": 0.24, "mean_states_per_eV_per_atom_in_ranges_from_the_fermi_level": {"−1.5 to 0 eV": 0.64, "−0.3 to 0 eV": 0.2, "0 to 0.3 eV": 0.35, "0 to 1.5 eV": 0.85}, "shares_at_the_fermi_level_percent": {"La 5d": 71, "La 4f": 10, "Sn 5p": 8, "Te 5p": 4, "Sb 5p": 2, "the rest": 4}, "states_at_the_fermi_level_per_eV_per_atom_of_its_element": {"La 5d": 0.35, "La 4f": 0.049, "Sn 5s": 0.001, "Sn 5p": 0.12, "Sb 5s": 0.001, "Sb 5p": 0.054, "Te 5s": 0.001, "Te 5p": 0.044}}, "ground_state": {"method": "r²SCAN+rVV10", "program": "our DFT code", "energy_above_hull_meV_per_atom": 5, "magnetic_order": "none"}, "notes_on_the_results": {"notes": ["Part of La 5d lies far down, among the s bands, which pull its lower mark down to −7.0 eV, so that isn't given as a value.", "Within 1.5 eV of the Fermi level the density of states, per eV and atom and averaged over about 0.1 eV, is highest (2.79) at the upper end of that range. Within 1.5 eV of the Fermi level it is lowest (0.12) at −0.40 eV."]}, "run_times": {"this_property": ["Our DFT code, r²SCAN+rVV10 single point with density of states (12 atoms, 256 k-points, 1,800-point k-mesh for the density of states): 2.5 min on 16 vCPUs (AMD EPYC)."]}}